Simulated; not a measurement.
{"material": "amorphous SiO₂/largely crystalline HfO₂ with an oxide layer of 75% Te and 25% Zr", "family": "dipole layers between amorphous silica and largely crystalline hafnia", "design": {"dopant": "Te", "codopant": "Zr", "share": 25}, "added_cations_1e14_per_cm2": {"Te": 5.44, "Zr": 1.81}, "method": "Learned potentials made this structure. NEP89 quenched the two films, and PET-MAD relaxed them, and then, with every mass set to 25 u, melted the middle of the stack at 5000 K, held it at 3200 K for 4.5 ps, cooled it to 1400 K in 9 ps and then to 100 K, and relaxed it. r²SCAN at 500 eV (PAW, Γ point, dipole correction) then relaxed it for up to 12 steps, towards 0.12 eV/Å. Atoms tagged 0 stayed where the potentials put them, and those tagged 2 moved as one body. The undoped stacks' and crystalline oxides' values were calculated beforehand in the DFT code, with the same PAW files. A threshold shift is the vacuum step of a blank, which is the same stack with a layer of HfO₂, less this stack's.", "check_against_measurements": "This method missed its check: for six elements, differences between mean shifts were 0.32 V off, where 0.25 was allowed and predicting no change gives 0.44. That supports a large change's direction, and not its size. The other quantities are unchecked. No measured shift was compared for Te. No measured shift was compared for Zr.", "limits": "There is no silicon channel, gate metal or fixed charge, and the layer was put at the interface by hand. The potentials have no explicit long-range electrostatics. PET-MAD's energies favour large dipoles more than r²SCAN's do, so it probably exaggerates differences between layers. The slab's free faces can set its gap. The melt's height is fixed by an assumed volume for each oxide, which the added thickness mostly repeats.", "note": "This is one small glass. Its step scatters from glass to glass by 0.6 to 1.2 V, depending on the layer, so only the mean of many is a prediction. A state's shares are as the DFT code divides it among the atoms, and another division would give other shares.", "zero_of_the_shifts": "The blank only adds HfO₂ to HfO₂, which should shift nothing, yet its vacuum step lies 0.26 ± 0.05 V from that of the stack with no layer, for an unknown cause. So the zero of these shifts is unsure by about that much, and those from the blank were mostly more negative than the measured ones.", "threshold_shift_of_all_cells_V": {"mean": -0.697, "standard_error": 0.067, "cells": 126, "mean_from_the_stack_with_no_layer": -0.439}, "r2SCAN": {"vacuum_step_hafnia_less_silica_eV": -1.604, "slab_gap_eV": 2.716, "highest_filled_state_shares": {"Si": 0.01, "O": 0.86, "Hf": 0.0, "Te": 0.12, "Zr": 0.0}, "lowest_empty_state_shares": {"Si": 0.0, "O": 0.44, "Hf": 0.03, "Te": 0.53, "Zr": 0.0}, "threshold_shift_V": 0.004, "largest_force_left_eV_per_angstrom": 0.075, "dopants": {"Te": {"effective_coordination_number": 3.06, "oxygen_bond_angstrom": 1.909, "share_of_its_oxygens_on_Si": 0.33, "share_of_its_oxygens_on_Hf": 0.44}, "Zr": {"effective_coordination_number": 4.66, "oxygen_bond_angstrom": 2.037, "share_of_its_oxygens_on_Si": 0.6, "share_of_its_oxygens_on_Hf": 0.2}}, "Si_O_Si_bridges": 42, "oxygens_on_one_Si": 12, "O_O_bonds": 0}, "structure_from_the_learned_potentials": {"cell_angstrom": [10.5, 10.5, 30.0], "elements": "Si Si Si Si O Si O O O O O O O O Si O Si O O O O Si Si O Si O Si Si O Si O Si O O Si O O Si Si O Si O O O Si O Si O O O O O O O O Si O O O Si O O O O O O Si O O O Si O O O O Hf Hf Hf O O Hf O Hf O Hf O O Hf O O Hf Hf O O Hf Hf O O Hf Hf O O O O Hf O O Hf O Hf O O Hf O O O O O O O Hf O O O O Hf Hf O O O O O Hf Hf O O O O O O O O Hf Hf O O O O Te Te O O O O O O O Te O Te O Zr O O Zr Te O Te", "tags": "101101010100101010011001100100000010100100011100110111110010110101011110122222222111122111122121111111221112212121212212111211212211122212122222111111111111111111111111", "positions_angstrom": [[8.246, 7.616, 14.112], [0.029, 0.477, 6.331], [7.242, 3.13, 11.234], [1.872, 0.381, 9.895], [0.359, 4.674, 5.692], [9.125, 2.322, 13.038], [9.82, 3.483, 7.714], [10.13, 1.046, 13.231], [0.684, 6.24, 7.902], [5.593, 10.393, 9.888], [0.181, 1.954, 5.68], [3.672, 9.9, 7.983], [10.176, 7.47, 10.279], [10.15, 7.222, 5.703], [4.828, 3.826, 9.6], [7.643, 7.976, 5.781], [10.307, 6.141, 9.293], [6.54, 6.491, 7.579], [8.519, 3.264, 5.411], [6.79, 10.06, 7.349], [1.349, 7.173, 15.913], [5.299, 6.483, 8.591], [2.772, 0.63, 7.382], [5.386, 2.892, 14.851], [0.877, 0.205, 12.601], [7.267, 3.893, 7.633], [9.726, 9.904, 8.852], [3.295, 3.932, 12.051], [4.418, 3.445, 8.082], [9.18, 8.419, 6.208], [9.658, 9.838, 5.532], [4.358, 3.107, 6.512], [4.987, 6.878, 5.5], [2.139, 1.494, 8.61], [0.401, 4.78, 11.904], [1.559, 10.446, 6.54], [8.318, 6.065, 14.564], [0.732, 6.16, 6.272], [6.57, 6.749, 5.991], [4.942, 7.919, 9.348], [3.713, 6.039, 6.163], [9.44, 8.628, 7.827], [3.912, 6.239, 7.767], [5.855, 2.839, 10.395], [4.369, 9.439, 9.381], [4.092, 5.221, 12.611], [8.556, 4.02, 8.588], [9.779, 0.637, 7.776], [7.938, 1.862, 11.992], [9.523, 8.477, 19.041], [2.232, 6.563, 5.77], [1.305, 1.044, 11.254], [5.506, 5.302, 9.659], [0.288, 6.31, 12.516], [8.307, 3.341, 10.006], [10.199, 7.728, 11.907], [7.074, 5.351, 5.34], [8.817, 5.601, 8.911], [9.813, 3.685, 12.395], [9.993, 3.36, 6.103], [0.446, 4.996, 10.288], [3.132, 9.922, 10.359], [3.708, 4.437, 5.815], [0.708, 9.839, 9.456], [3.584, 1.677, 6.423], [1.756, 4.09, 12.43], [7.146, 3.866, 6.009], [3.462, 3.822, 10.459], [5.588, 5.619, 14.754], [8.465, 10.162, 9.821], [4.162, 5.888, 14.092], [5.812, 2.971, 5.778], [4.271, 0.249, 20.955], [0.769, 6.612, 24.607], [7.772, 6.612, 24.6], [4.272, 10.493, 23.129], [6.021, 2.658, 24.23], [7.772, 10.495, 23.131], [6.021, 4.128, 22.837], [9.524, 6.657, 22.644], [9.521, 2.657, 24.236], [7.762, 2.806, 20.72], [4.264, 9.429, 18.993], [2.505, 3.073, 19.1], [0.894, 9.468, 19.372], [6.023, 6.656, 22.644], [9.522, 4.128, 22.846], [4.262, 4.221, 19.424], [6.092, 8.22, 18.9], [4.268, 8.05, 20.582], [7.618, 9.418, 19.284], [7.772, 5.243, 23.127], [7.768, 3.805, 24.657], [0.793, 8.04, 20.814], [0.772, 5.245, 23.132], [7.777, 4.297, 19.29], [9.515, 3.14, 18.918], [9.46, 5.641, 18.97], [0.774, 4.257, 19.252], [2.55, 1.626, 20.523], [0.739, 2.796, 20.785], [2.929, 5.108, 14.898], [2.518, 1.408, 22.647], [2.52, 9.381, 22.846], [9.539, 1.774, 20.533], [0.739, 0.255, 20.963], [0.755, 5.505, 20.922], [0.77, 10.495, 23.132], [6.023, 1.405, 22.647], [6.004, 6.891, 20.513], [2.518, 6.659, 22.649], [8.028, 10.063, 17.19], [4.272, 5.244, 23.128], [4.261, 5.543, 21.03], [4.273, 6.61, 24.602], [2.424, 8.236, 18.87], [9.52, 9.38, 22.841], [4.272, 3.803, 24.655], [7.129, 3.865, 16.696], [6.022, 9.377, 22.84], [5.987, 1.579, 20.527], [7.86, 0.254, 20.855], [7.814, 5.484, 20.973], [0.771, 1.363, 24.607], [2.553, 0.251, 19.007], [9.512, 6.929, 20.526], [2.521, 2.657, 24.233], [5.962, 0.239, 19.02], [7.77, 9.054, 24.657], [0.768, 9.055, 24.658], [1.176, 4.646, 17.12], [4.311, 2.767, 20.832], [2.541, 6.936, 20.539], [2.52, 7.908, 24.234], [4.272, 9.052, 24.656], [0.772, 3.805, 24.66], [6.015, 5.465, 19.108], [7.772, 1.362, 24.606], [7.749, 8.011, 20.784], [4.271, 1.361, 24.601], [2.522, 4.13, 22.843], [9.521, 1.408, 22.65], [6.022, 7.906, 24.23], [9.52, 7.906, 24.23], [3.933, 7.496, 14.211], [0.497, 9.124, 12.289], [2.618, 5.554, 19.081], [4.246, 4.06, 17.261], [7.012, 0.597, 8.793], [2.66, 5.701, 16.719], [4.48, 9.186, 16.929], [8.482, 2.768, 14.439], [8.704, 7.865, 12.568], [2.129, 0.332, 13.639], [6.011, 2.985, 18.951], [0.353, 9.469, 16.981], [4.738, 0.176, 14.219], [5.607, 2.75, 16.792], [9.491, 8.395, 14.965], [10.171, 7.612, 16.557], [3.811, 2.468, 12.645], [7.159, 4.386, 14.424], [9.937, 0.586, 18.783], [6.891, 8.368, 14.547], [5.038, 8.882, 15.098], [3.531, 1.6, 14.303], [6.995, 4.221, 12.4], [9.59, 0.491, 16.913]]}, "structure_after_r2SCAN": {"cell_angstrom": [10.5, 10.5, 30.0], "elements": "Si Si Si Si O Si O O O O O O O O Si O Si O O O O Si Si O Si O Si Si O Si O Si O O Si O O Si Si O Si O O O Si O Si O O O O O O O O Si O O O Si O O O O O O Si O O O Si O O O O Hf Hf Hf O O Hf O Hf O Hf O O Hf O O Hf Hf O O Hf Hf O O Hf Hf O O O O Hf O O Hf O Hf O O Hf O O O O O O O Hf O O O O Hf Hf O O O O O Hf Hf O O O O O O O O Hf Hf O O O O Te Te O O O O O O O Te O Te O Zr O O Zr Te O Te", "tags": "101101010100101010011001100100000010100100011100110111110010110101011110122222222111122111122121111111221112212121212212111211212211122212122222111111111111111111111111", "positions_angstrom": [[8.218, 7.59, 14.005], [0.029, 0.477, 6.331], [7.228, 3.139, 11.22], [1.872, 0.379, 9.889], [0.359, 4.674, 5.692], [9.11, 2.303, 12.996], [9.82, 3.483, 7.714], [10.074, 0.999, 13.187], [0.684, 6.24, 7.902], [5.6, 10.391, 9.881], [0.181, 1.954, 5.68], [3.672, 9.9, 7.983], [10.2, 7.461, 10.244], [10.15, 7.222, 5.703], [4.814, 3.827, 9.593], [7.643, 7.976, 5.781], [10.314, 6.126, 9.279], [6.54, 6.491, 7.579], [8.519, 3.264, 5.411], [6.781, 10.008, 7.378], [1.177, 6.745, 15.851], [5.299, 6.483, 8.591], [2.772, 0.63, 7.382], [5.49, 2.837, 14.71], [0.829, 0.176, 12.568], [7.267, 3.893, 7.633], [9.726, 9.904, 8.852], [3.272, 3.853, 12.003], [4.418, 3.445, 8.082], [9.18, 8.419, 6.208], [9.658, 9.838, 5.532], [4.358, 3.107, 6.512], [4.987, 6.878, 5.5], [2.139, 1.494, 8.61], [0.395, 4.757, 11.875], [1.559, 10.446, 6.54], [8.305, 6.054, 14.528], [0.732, 6.16, 6.272], [6.57, 6.749, 5.991], [4.942, 7.917, 9.352], [3.713, 6.039, 6.163], [9.44, 8.628, 7.827], [3.912, 6.239, 7.767], [5.837, 2.847, 10.401], [4.369, 9.439, 9.382], [4.155, 5.086, 12.555], [8.556, 4.02, 8.588], [9.779, 0.637, 7.776], [7.897, 1.859, 11.976], [9.609, 8.049, 18.813], [2.232, 6.563, 5.77], [1.292, 1.031, 11.249], [5.491, 5.301, 9.662], [0.266, 6.283, 12.492], [8.298, 3.335, 9.999], [10.194, 7.697, 11.864], [7.074, 5.351, 5.34], [8.817, 5.601, 8.911], [9.82, 3.641, 12.341], [9.993, 3.36, 6.103], [0.446, 4.976, 10.264], [3.134, 9.927, 10.362], [3.708, 4.437, 5.815], [0.708, 9.834, 9.451], [3.584, 1.677, 6.423], [1.753, 4.083, 12.405], [7.146, 3.866, 6.009], [3.426, 3.779, 10.411], [5.573, 5.601, 14.754], [8.461, 10.157, 9.817], [4.158, 5.766, 14.03], [5.812, 2.971, 5.778], [4.357, -0.16, 20.76], [0.867, 6.197, 24.419], [7.87, 6.197, 24.412], [4.37, 10.078, 22.942], [6.119, 2.242, 24.042], [7.869, 10.08, 22.943], [6.119, 3.713, 22.65], [9.622, 6.242, 22.457], [9.618, 2.242, 24.049], [7.846, 2.419, 20.523], [4.35, 9.052, 18.874], [2.587, 2.662, 18.922], [0.992, 9.064, 19.188], [6.121, 6.241, 22.456], [9.62, 3.713, 22.658], [4.335, 3.819, 19.244], [6.169, 7.829, 18.72], [4.36, 7.647, 20.432], [7.688, 9.028, 19.108], [7.87, 4.828, 22.939], [7.865, 3.39, 24.47], [0.867, 7.632, 20.622], [0.87, 4.83, 22.945], [7.858, 3.904, 19.063], [9.589, 2.719, 18.709], [9.554, 5.245, 18.764], [0.848, 3.835, 19.075], [2.628, 1.217, 20.343], [0.814, 2.392, 20.6], [2.953, 4.897, 14.789], [2.616, 0.993, 22.46], [2.618, 8.966, 22.658], [9.614, 1.378, 20.361], [0.847, -0.158, 20.786], [0.836, 5.095, 20.736], [0.867, 10.08, 22.945], [6.121, 0.99, 22.459], [6.096, 6.493, 20.333], [2.616, 6.244, 22.461], [8.128, 9.778, 17.073], [4.369, 4.829, 22.941], [4.339, 5.138, 20.841], [4.371, 6.195, 24.415], [2.531, 7.834, 18.705], [9.618, 8.964, 22.653], [4.37, 3.388, 24.468], [7.202, 3.702, 16.654], [6.12, 8.962, 22.652], [6.084, 1.196, 20.348], [7.967, -0.142, 20.667], [7.917, 5.088, 20.771], [0.869, 0.948, 24.42], [2.63, -0.145, 18.827], [9.596, 6.513, 20.34], [2.619, 2.242, 24.045], [6.061, -0.148, 18.856], [7.868, 8.639, 24.47], [0.866, 8.64, 24.47], [1.251, 4.212, 16.957], [4.398, 2.361, 20.649], [2.628, 6.536, 20.364], [2.618, 7.492, 24.046], [4.37, 8.637, 24.469], [0.87, 3.39, 24.472], [6.092, 5.076, 18.94], [7.87, 0.947, 24.419], [7.844, 7.62, 20.594], [4.368, 0.946, 24.414], [2.619, 3.715, 22.656], [9.619, 0.993, 22.463], [6.12, 7.491, 24.042], [9.618, 7.491, 24.043], [3.821, 7.357, 14.091], [0.476, 9.098, 12.262], [2.676, 5.155, 18.902], [4.334, 3.708, 17.107], [7.013, 0.57, 8.787], [2.593, 5.427, 16.598], [4.519, 8.933, 16.788], [8.503, 2.771, 14.401], [8.678, 7.821, 12.464], [2.051, 0.297, 13.652], [6.089, 2.588, 18.768], [0.412, 9.097, 16.841], [4.656, 0.091, 14.138], [5.736, 2.503, 16.605], [9.467, 8.313, 14.881], [10.011, 7.321, 16.426], [3.736, 2.365, 12.573], [7.152, 4.346, 14.394], [10.076, 0.205, 18.629], [6.847, 8.332, 14.383], [4.978, 8.734, 14.942], [3.479, 1.517, 14.232], [7.024, 4.25, 12.374], [9.709, 0.148, 16.776]]}, "run_times": ["melt and quench of 2 cells with the learned potential PET-MAD, 64 runs (168 atoms): 2,189 to 7,628 s each on 4 vCPUs (AMD EPYC, Intel Xeon).", "r²SCAN relaxation, 128 runs (168 atoms): 124 to 956 s each on 16 vCPUs (AMD EPYC, Intel Xeon).", "HSE06 single point, 3 runs (168 atoms): 392 to 545 s each on 16 vCPUs (AMD EPYC)."]}